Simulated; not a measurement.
{"formula": "CuP3O8", "space_group": "C2/m", "property": "effective masses", "method": {"name": "r²SCAN without spin–orbit coupling or phonons, as the bare bands' conductivity masses, averaged over each edge's carriers at 300 K", "program": "The DFT code and BoltzTraP2 26.3.1", "known_error": "We have no test on bands as narrow as its holes', whose masses depend strongly on the functional, and whose real carriers often hop as small polarons, while in our tests the electrons' masses of 12 semiconductors were 8% off HSE06's."}, "notes": ["A carrier's mass is the harmonic mean over directions.", "The distance to the next band is the least at one k-point, among the states within 0.1 eV of the edge.", "Values are capped at 50 mₑ. A heavier mass is only rough, and the interpolation's noise can make it far too light.", "Coordinates of k are in the reciprocal axes of the conventional cell.", "The remaining notes are on the crystal's structure and ground state.", "r²SCAN binds monovalent Cu in oxides too weakly against divalent Cu and the metal, by about 0.1 eV for each Cu atom in our test against measurement. So it makes Cu₂O unstable against CuO and Cu, though the real one is stable.", "r²SCAN puts Cu's and Ag's filled d levels too high, so such a compound's gap is typically 0.8 to 1.5 eV too narrow, and can close."], "caution": "The crystal's structure or ground state is in some doubt; see the notes after the results.", "structure": {"cell": {"a": 7.655, "b": 4.846, "c": 8.036, "beta": 100.86}, "sites": [["Cu", "2a", 0, 0, 0], ["P", "2c", 0, 0, 0.5], ["P", "4i", 0.3156, 0, 0.3164], ["O", "4i", 0.2056, 0, 0.4593], ["O", "4i", 0.2182, 0, 0.1395], ["O", "8j", 0.0597, 0.2438, 0.6523]], "relaxed_in": "r²SCAN", "starting_structure": "a calculated one from the Open Quantum Materials Database"}, "values": {"electron_mass_mₑ": 0.63, "electron_masses_by_direction_mₑ": {"at 8° from [101]": 0.5, "along b": 0.53, "at 10° from [10−1]": 1.2}, "electron_density_of_states_mass_mₑ": 0.67, "effective_density_of_conduction_states_at_300_K_per_cm3": 1.4e+19, "conduction_bottom_at": "Γ", "distance_to_the_next_conduction_band_eV": 1.73, "hole_mass_mₑ": 18, "hole_masses_by_direction_mₑ": {"along b": 8.2, "at 11° from [101]": 28, "at 14° from [10−1]": "over 50"}, "hole_density_of_states_mass_mₑ": 21, "effective_density_of_valence_states_at_300_K_per_cm3": 2.5e+21, "valence_top_at": "near k = (0.02, 0.54, 0.49)", "distance_to_the_next_valence_band_eV": 0.05}, "ground_state": {"method": "r²SCAN", "program": "dft", "energy_above_hull_meV_per_atom": 77, "magnetic_order": "none"}, "notes_on_the_results": {"notes": ["Holes, whose edge lies at a point near k = (0.02, 0.54, 0.49): 8.20 mₑ along b, 27.5 at 11° from [101] and 78 at 14° from [10−1], with a harmonic mean of 17.5. Their density-of-states mass, with all bands and valleys, is 21.4 mₑ. At the edge's own wavevector, the next band lies 0.20 eV lower. Among the states within 0.1 eV of the edge, that vertical distance falls to about 0.05 eV.", "The remaining notes are on the crystal's structure and ground state.", "The crystal's relaxation moved far from the starting structure."]}, "run_times": {"this_property": ["r²SCAN single point with band energies, 5 runs (12 atoms, 64 k-points): from 5 s (bands at 115 k-points) to 12 s (bands at 320 k-points) on 16 vCPUs (AMD EPYC), summing to 41 s.", "r²SCAN single point with band energies (12 atoms, 64 k-points, bands at 1 k-point): 7 s on 4 vCPUs (AMD EPYC).", "BoltzTraP2, band interpolation and Boltzmann transport (12 atoms, 6 bands, 408 irreducible k-points): 13 s on 4 vCPUs (AMD EPYC).", "Together these used 12 vCPU-minutes."]}}